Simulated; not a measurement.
{"formula": "La2IrGe3", "space_group": "P6/mmm", "property": "relaxed structure and formation energy", "method": {"name": "r²SCAN", "program": "dft", "known_error": "On alloys and other crystals with few anions or none in our tests, it missed measured formation enthalpies by 0.05 eV per atom and volumes by 1.5% on average. Its competing phases and elements may have used any of our builds. Put on one zero, their energies agreed within 0.13 meV per atom in nine of ten, but about one magnetic run in fifty ended in another state."}, "notes": ["A learned potential took the relaxation's first steps, and DFT finished it. No distortion of lower symmetry was looked for, except any that an order of spins or orbitals brings, so the crystal may be unstable against one.", "The values with spin–orbit coupling rest on a further run, with no atom moved. All the others leave it out.", "The hull is built from a list of measured and predicted phases of these elements, in the same method. Most of those were relaxed by a learned potential and then loosely by DFT, which in a few left the potential's cell as it was.", "In our tests the cohesive energies of 22 transition metals missed by 0.4 eV per atom on average, and a compound carries its elements' errors in proportion.", "The states at the Fermi level are averaged over about 0.1 eV.", "A label such as La1 counts that element's sites, in the structure's order.", "The formation energy is relative to double hcp La, fcc Ir and diamond Ge."], "structure": {"cell": {"a": 8.548, "c": 4.355}, "sites": [["La", "1a", 0, 0, 0], ["La", "3f", 0.5, 0, 0], ["Ir", "2d", "1/3", "2/3", 0.5], ["Ge", "6m", 0.1688, 0.3376, 0.5]], "relaxed_in": "r²SCAN", "before_relaxation": {"source": "a guess, made by putting other elements into another crystal's structure, and relaxing or resizing it with learned potentials", "space_group": "P6/mmm", "cell": {"a": 8.569, "c": 4.303}, "sites": [["La", "1a", 0, 0, 0], ["La", "3f", 0.5, 0, 0], ["Ir", "2d", "1/3", "2/3", 0.5], ["Ge", "6m", 0.169, 0.338, 0.5]]}}, "values": {"formation_energy_eV_per_atom": -0.936, "energy_above_hull_meV_per_atom": 0, "cohesive_energy_eV_per_atom": 5.37, "band_gap_eV": 0.0, "states_at_fermi_level_per_eV_per_atom": 0.45, "unenhanced_sommerfeld_coefficient_mJ_per_K2_per_mol_of_atoms": 1.06, "density_g_per_cm3": 8.29, "volume_Å3_per_atom": 22.97, "magnetic_order": "none", "formation_energy_with_spin_orbit_eV_per_atom": -0.933, "band_gap_with_spin_orbit_eV": 0.0, "states_at_fermi_level_with_spin_orbit_per_eV_per_atom": 0.44, "dimensions_of_bonding": 3, "is_polar": false, "nearest_neighbours_Å": {"Ir–Ge": 2.44, "La–Ge": 3.28}, "neighbours": {"La1": "12 Ge at 3.32 Å", "La2": "8 Ge at 3.28 Å and 4 Ir at 3.29 Å", "Ir": "3 Ge at 2.44 Å and 6 La at 3.29 Å", "Ge": "1 Ir at 2.44 Å, 2 Ge at 2.50 Å and 6 La (4 at 3.28 and 2 at 3.32 Å)"}, "lowest_mixture_of_other_formulas": [{"formula": "LaIrGe2", "space_group": "Cmcm", "share_of_atoms": 0.667, "formation_energy_eV_per_atom": -0.896, "structure_is_by_analogy": true}, {"formula": "LaGe", "space_group": "Cmcm", "share_of_atoms": 0.333, "formation_energy_eV_per_atom": -0.942, "structure_is_from": "the Materials Project"}], "energy_above_that_mixture_meV_per_atom": -25}, "notes_on_the_results": {"notes": ["Learned potentials relaxed some other structures of this formula and put them higher, and DFT didn't calculate them, so one may still be lower. The nearest is in space group Fmmm, and is estimated to lie about 10 meV per atom higher.", "The relaxed crystal is itself among the listed phases, one built by analogy with a form of La₂RhSi₃.", "No lower state came from starting with parallel or opposed spins."]}, "run_times": {"relaxation_and_ground_state": ["The learned potential PET-MAD, first guess at the structure, which DFT may not use (12 atoms): 8 s on 4 vCPUs (AMD EPYC).", "r²SCAN single point, 7 runs (12 atoms): from 12 s (128 k-points, light settings) to 23 s (128 k-points, spin-polarised, light settings) on 4 vCPUs, summing to 2.1 min.", "r²SCAN single point, 3 runs (24 atoms, spin-polarised, light settings): from 11 s (4×4×4 k-mesh) to 15 s (64 k-points) on 16 vCPUs (AMD EPYC), summing to 37 s.", "r²SCAN relaxation (12 atoms, 225 k-points, 5 steps): 15 s on 16 vCPUs (AMD EPYC).", "r²SCAN single point with band energies (12 atoms, 225 k-points, bands at 98 k-points): 13 s on 16 vCPUs (AMD EPYC).", "r²SCAN single point with density of states (12 atoms, 112 k-points, 896-point k-mesh for the density of states): 9 s on 16 vCPUs (AMD EPYC).", "r²SCAN+SOC single point with density of states (12 atoms, 112 k-points, 896-point k-mesh for the density of states): 33 s on 16 vCPUs (AMD EPYC).", "Together these used 38 vCPU-minutes."]}}